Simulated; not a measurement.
{"formula": "Sr2Ir3Zn2", "space_group": "C2/m", "property": "relaxed structure and formation energy", "method": {"name": "r²SCAN", "program": "dft", "known_error": "On alloys and other crystals with few anions or none in our tests, it missed measured formation enthalpies by 0.05 eV per atom and volumes by 1.5% on average. Its competing phases and elements may have used any of our builds. Put on one zero, their energies agreed within 0.13 meV per atom in nine of ten, but about one magnetic run in fifty ended in another state."}, "notes": ["A learned potential took the relaxation's first steps, and DFT finished it. No distortion of lower symmetry was looked for, except any that an order of spins or orbitals brings, so the crystal may be unstable against one.", "The values with spin–orbit coupling rest on a further run, with no atom moved and the spins started along c. All the others leave it out.", "The hull is built from a list of measured and predicted phases of these elements, in the same method. Most of those were relaxed by a learned potential and then loosely by DFT, which in a few left the potential's cell as it was.", "In our tests the cohesive energies of 22 transition metals missed by 0.4 eV per atom on average, and a compound carries its elements' errors in proportion.", "The states at the Fermi level are averaged over about 0.1 eV.", "A label such as Ir1 counts that element's sites, in the structure's order.", "The formation energy is relative to fcc Sr (ferromagnetic in r²SCAN, unlike the real metal; the moments lower that metal by about 8 meV per Sr atom), fcc Ir and hcp Zn.", "Our list of phases has no other structure of this formula, so none was compared."], "caution": "Some of these results are doubtful; see the notes after them.", "values": {"formation_energy_eV_per_atom": -0.272, "energy_above_hull_meV_per_atom": 106, "cohesive_energy_eV_per_atom": 4.26, "band_gap_eV": 0.0, "states_at_fermi_level_per_eV_per_atom": 0.31, "unenhanced_sommerfeld_coefficient_mJ_per_K2_per_mol_of_atoms": 0.72, "density_g_per_cm3": 10.37, "volume_Å3_per_atom": 20.19, "magnetic_order": "antiferromagnetic", "kind_of_order_is_decided_in_this_method": false, "net_moment_μB_per_formula_unit": 0.0, "formation_energy_with_spin_orbit_eV_per_atom": -0.266, "band_gap_with_spin_orbit_eV": 0.0, "states_at_fermi_level_with_spin_orbit_per_eV_per_atom": 0.36, "dimensions_of_bonding": 3, "is_polar": false, "nearest_neighbours_Å": {"Ir–Ir": 2.44, "Ir–Zn": 2.66, "Sr–Ir": 3.09}, "neighbours": {"Sr": "8 Ir (5 at 3.09 to 3.15 and 3 at 3.65 to 3.67 Å), 5 Zn at 3.14 to 3.55 Å and 3 Sr (2 at 3.43 and 1 at 3.66 Å)", "Ir1": "2 Ir at 2.54 Å, 4 Zn at 2.78 Å and 6 Sr (2 at 3.11 and 4 at 3.65 Å)", "Ir2": "2 Ir at 2.44 and 2.54 Å, 3 Zn (2 at 2.66 and 1 at 2.71 Å) and 4 Sr (2 at 3.09 and 2 at 3.15 Å)", "Zn": "5 Ir (2 at 2.66, 1 at 2.71 and 2 at 2.78 Å), 5 Sr at 3.14 to 3.55 Å and 1 Zn at 3.34 Å"}, "lowest_mixture_of_other_formulas": [{"formula": "SrIr2Zn3", "space_group": "P6/mmm", "share_of_atoms": 0.476, "formation_energy_eV_per_atom": -0.383, "structure_is_by_analogy": true}, {"formula": "Sr3Ir3Zn", "space_group": "Cmcm", "share_of_atoms": 0.333, "formation_energy_eV_per_atom": -0.37, "structure_is_from": "Alexandria"}, {"formula": "SrIr2", "space_group": "P4_132", "share_of_atoms": 0.191, "formation_energy_eV_per_atom": -0.379, "structure_is_from": "our own calculations"}], "energy_above_that_mixture_meV_per_atom": 106}, "structure": {"cell": {"a": 10.832, "b": 4.432, "c": 6.884, "beta": 121.22}, "sites": [["Sr", "4i", 0.3334, 0, 0.2211], ["Ir", "2a", 0, 0, 0], ["Ir", "4i", 0.0757, 0, 0.4162], ["Zn", "4i", 0.3621, 0, 0.7308]], "relaxed_in": "r²SCAN", "before_relaxation": {"source": "a calculated one from the Alexandria database", "space_group": "C2/m", "cell": {"a": 10.886, "b": 4.456, "c": 6.946, "beta": 120.59}, "sites": [["Sr", "4i", 0.3348, 0, 0.2237], ["Ir", "2a", 0, 0, 0], ["Ir", "4i", 0.0763, 0, 0.4166], ["Zn", "4i", 0.3621, 0, 0.7325]]}}, "notes_on_the_results": {"notes": ["The magnetic order is undecided, since the lowest states are too close to rank with confidence. DFT often gives a metal weak moments that the real one lacks, so this one's may not be real."]}, "run_times": {"relaxation_and_ground_state": ["The learned potential PET-MAD, first guess at the structure, which DFT may not use (7 atoms): 21 s on 4 vCPUs (Intel Xeon).", "r²SCAN single point, 8 runs (7 atoms): from 8 s (72 k-points, spin-polarised) to 22 s (240 k-points, spin-polarised, light settings) on 4 vCPUs, summing to 2.0 min.", "r²SCAN single point, 13 runs (spin-polarised): from 5 s (14 atoms, 120 k-points, light settings) to 28 s (28 atoms, 75 k-points, light settings) on 16 vCPUs (AMD EPYC), summing to 2.9 min.", "r²SCAN relaxation (7 atoms, 288 k-points, spin-polarised, 6 steps): 12 s on 16 vCPUs (AMD EPYC).", "r²SCAN single point with band energies (14 atoms, 336 k-points, bands at 243 k-points, spin-polarised): 47 s on 16 vCPUs (AMD EPYC).", "r²SCAN single point with density of states (14 atoms, 72 k-points, 576-point k-mesh for the density of states, spin-polarised): 23 s on 16 vCPUs (AMD EPYC).", "r²SCAN+SOC single point with density of states (14 atoms, 72 k-points, 576-point k-mesh for the density of states): 2.6 min on 16 vCPUs (Intel Xeon).", "Together these used 2.0 vCPU-hours."]}}